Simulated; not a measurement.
{"material": "amorphous Al₂Hf₂O₇ on monolayer WSe₂", "family": "amorphous insulators on monolayer channels", "design": {"channel": "WSe2", "host": "Hf", "guest": "Al", "share": 0.5, "nitrogen": 0}, "what": "one cell of amorphous Al₂Hf₂O₇", "formula": "Al20Hf20O70", "method": "Quenched from the melt with the learned potential PET-MAD, which also gave the vibrations, and relaxed with its cell in r²SCAN (our DFT code). The gap with vibrations is from one snapshot, so its difference from the gap at rest is noisy. A gap is at Γ. It passes over one filled level for every 20 anions, and up to as many empty ones that are spread over fewer than ten atoms. The optical permittivity is from r²SCAN in VASP.", "check_against_measurements": {"summary": "This method failed its check, against 20 barriers for holes by photoemission on MoS₂ and WS₂ of one or more layers. A change of insulator was 1.31 eV off (root mean square), where 0.5 was allowed and predicting no change gives 1.28. The values were 1.0 eV off, and the worst, one each of TiO₂ and ZnO, 2.5 eV. Three changes of channel on silica were 0.95 eV off, against 0.57. Six conduction edges by internal photoemission were from 0.4 eV too low to 1.4 eV too high. These figures are from before hydrogen was tethered to the anions in the melt. The channel's gap, which the barrier for electrons subtracts, is unchecked, as are the density, the permittivity and the bonds.", "properties": {}}, "caveats": ["By our own rule, a cell is partly crystallised if its cations' strongest Bragg peak is over half a perfect crystal's. Glassy ones have 0.15 to 0.4 of it, and some lie between.", "The hybrid's gaps of these glasses can miss those of real films by about 2 eV either way. Silica's is 9.9 eV against a measured 8.9 (Afanas'ev and Stesmans, 2000)."], "quench_ps": 14.1, "partly_crystallised": false, "density_g_cm3": 6.519, "optical_permittivity_zz": 3.505, "gap_ev": {"r2scan": 4.576, "hse06": 5.682, "dielectric_dependent_pbe0": 6.777, "dielectric_dependent_pbe0_with_vibrations": 6.421}, "cations": {"Al": {"anions_around": 4.6, "median_bond_angstrom": 1.815}, "Hf": {"anions_around": 6.35, "median_bond_angstrom": 2.115}}, "largest_force_left_ev_angstrom": 0.037, "structure_from_learned_potential": {"lattice_angstrom": [[11.036, 0.0, 0.0], [0.0, 11.036, 0.0], [0.0, 0.0, 11.036]], "sites_fractional": [["O", 0.7897, 0.9467, 0.4984], ["Al", 0.3722, 0.7239, 0.5719], ["O", 0.2837, 0.335, 0.6188], ["O", 0.3366, 0.0186, 0.5302], ["Al", 0.2966, 0.623, 0.3281], ["O", 0.9451, 0.7298, 0.4092], ["Al", 0.583, 0.5621, 0.7126], ["O", 0.4333, 0.1219, 0.056], ["O", 0.0839, 0.3638, 0.706], ["Hf", 0.9941, 0.028, 0.1687], ["O", 0.9115, 0.0365, 0.7267], ["Hf", 0.6039, 0.2804, 0.703], ["O", 0.1834, 0.1286, 0.6639], ["Hf", 0.0822, 0.4741, 0.867], ["O", 0.6727, 0.5755, 0.8419], ["O", 0.9952, 0.4626, 0.0376], ["O", 0.8074, 0.8471, 0.8854], ["Hf", 0.6558, 0.6734, 0.2526], ["Al", 0.1458, 0.2095, 0.0468], ["O", 0.6423, 0.5259, 0.136], ["O", 0.1946, 0.1858, 0.3542], ["Al", 0.4669, 0.8825, 0.3595], ["Al", 0.6426, 0.6008, 0.9941], ["O", 0.2747, 0.8251, 0.0951], ["Hf", 0.4953, 0.4377, 0.2058], ["O", 0.7088, 0.1944, 0.3859], ["O", 0.7717, 0.0671, 0.9598], ["O", 0.0441, 0.6704, 0.8848], ["Al", 0.4082, 0.3718, 0.8994], ["Hf", 0.524, 0.0131, 0.5763], ["O", 0.126, 0.2824, 0.9061], ["O", 0.5321, 0.2435, 0.2188], ["Hf", 0.1329, 0.8335, 0.9605], ["O", 0.5908, 0.4076, 0.3654], ["O", 0.6141, 0.7487, 0.0745], ["Hf", 0.6271, 0.2075, 0.0495], ["O", 0.4406, 0.6431, 0.6976], ["Hf", 0.4257, 0.0728, 0.8875], ["O", 0.7643, 0.3105, 0.0771], ["Hf", 0.7262, 0.0139, 0.3166], ["O", 0.0108, 0.5247, 0.551], ["Al", 0.687, 0.483, 0.4637], ["Hf", 0.2903, 0.1876, 0.5064], ["O", 0.089, 0.8973, 0.2693], ["O", 0.6268, 0.4537, 0.6033], ["O", 0.4956, 0.2095, 0.55], ["O", 0.775, 0.3056, 0.7271], ["Hf", 0.3518, 0.1501, 0.2098], ["Hf", 0.1901, 0.4805, 0.5712], ["O", 0.4917, 0.6214, 0.2818], ["O", 0.3188, 0.483, 0.2494], ["O", 0.5308, 0.9248, 0.9531], ["O", 0.6495, 0.0517, 0.1539], ["Al", 0.345, 0.6086, 0.8277], ["O", 0.8363, 0.91, 0.1818], ["O", 0.1846, 0.0685, 0.1264], ["O", 0.1858, 0.5888, 0.7239], ["O", 0.4703, 0.6183, 0.9511], ["O", 0.3135, 0.595, 0.4891], ["O", 0.0037, 0.9692, 0.9866], ["O", 0.1293, 0.6315, 0.3061], ["O", 0.37, 0.9828, 0.2695], ["O", 0.3288, 0.7814, 0.3305], ["Al", 0.913, 0.3384, 0.116], ["O", 0.9056, 0.207, 0.5371], ["O", 0.2964, 0.7516, 0.8811], ["Al", 0.5538, 0.2465, 0.3868], ["Hf", 0.8327, 0.6711, 0.8109], ["Al", 0.0187, 0.747, 0.2645], ["O", 0.5738, 0.1938, 0.8662], ["O", 0.9181, 0.5019, 0.7823], ["O", 0.1396, 0.4155, 0.4029], ["O", 0.7201, 0.634, 0.4221], ["O", 0.3433, 0.2352, 0.8367], ["O", 0.0388, 0.742, 0.0998], ["Al", 0.8261, 0.0792, 0.6064], ["Hf", 0.9831, 0.5199, 0.3684], ["Al", 0.0993, 0.7297, 0.7103], ["Hf", 0.4302, 0.7857, 0.0069], ["O", 0.4828, 0.8299, 0.5157], ["O", 0.2607, 0.9931, 0.8888], ["O", 0.2799, 0.4741, 0.8926], ["O", 0.432, 0.9739, 0.7301], ["O", 0.9313, 0.3596, 0.2755], ["O", 0.9955, 0.2031, 0.0969], ["O", 0.7139, 0.6866, 0.6602], ["O", 0.233, 0.794, 0.6179], ["O", 0.4932, 0.365, 0.0331], ["Al", 0.2008, 0.2568, 0.7592], ["Al", 0.246, 0.8879, 0.239], ["Al", 0.8862, 0.9916, 0.8706], ["Hf", 0.244, 0.961, 0.7037], ["O", 0.6163, 0.8453, 0.2971], ["O", 0.6692, 0.0973, 0.6484], ["O", 0.8947, 0.1062, 0.3015], ["O", 0.832, 0.4142, 0.4661], ["O", 0.1, 0.8728, 0.782], ["O", 0.8962, 0.6138, 0.2265], ["Al", 0.943, 0.6154, 0.0714], ["Al", 0.862, 0.2497, 0.3832], ["O", 0.3829, 0.2806, 0.3619], ["O", 0.5506, 0.0318, 0.3965], ["Al", 0.2345, 0.3473, 0.2957], ["Hf", 0.9092, 0.376, 0.6381], ["Hf", 0.7103, 0.9157, 0.0374], ["Hf", 0.8214, 0.7655, 0.5308], ["O", 0.2435, 0.2929, 0.1432], ["O", 0.9436, 0.7377, 0.6639], ["O", 0.5022, 0.4203, 0.7805], ["O", 0.8091, 0.6363, 0.9956]]}, "structure_after_r2scan": {"lattice_angstrom": [[10.633, -0.107, -0.036], [-0.107, 11.096, 0.161], [-0.036, 0.161, 11.294]], "sites_fractional": [["O", 0.7933, 0.947, 0.5016], ["Al", 0.3739, 0.7247, 0.5767], ["O", 0.2823, 0.3332, 0.6177], ["O", 0.3259, 0.0195, 0.5327], ["Al", 0.3098, 0.6178, 0.3291], ["O", 0.9401, 0.7319, 0.402], ["Al", 0.5902, 0.5589, 0.7106], ["O", 0.4367, 0.1205, 0.0542], ["O", 0.0779, 0.3664, 0.7042], ["Hf", 0.9968, 0.0303, 0.167], ["O", 0.9166, 0.0397, 0.728], ["Hf", 0.6058, 0.2749, 0.7035], ["O", 0.1764, 0.1292, 0.6694], ["Hf", 0.0759, 0.474, 0.8634], ["O", 0.6693, 0.5797, 0.8447], ["O", 0.9979, 0.4655, 0.0382], ["O", 0.8041, 0.852, 0.8854], ["Hf", 0.6603, 0.6736, 0.2531], ["Al", 0.1437, 0.2169, 0.0431], ["O", 0.6441, 0.5284, 0.1395], ["O", 0.1662, 0.1931, 0.3649], ["Al", 0.4682, 0.8851, 0.3635], ["Al", 0.6423, 0.5995, 0.996], ["O", 0.2791, 0.828, 0.0951], ["Hf", 0.4941, 0.4324, 0.2014], ["O", 0.7134, 0.1932, 0.3798], ["O", 0.7737, 0.0713, 0.9608], ["O", 0.0407, 0.6705, 0.881], ["Al", 0.4116, 0.3698, 0.8952], ["Hf", 0.5217, 0.0159, 0.5754], ["O", 0.1176, 0.2846, 0.9026], ["O", 0.5342, 0.2435, 0.2154], ["Hf", 0.1309, 0.8365, 0.9586], ["O", 0.5811, 0.4021, 0.3676], ["O", 0.6169, 0.7499, 0.0786], ["Hf", 0.6306, 0.2062, 0.0479], ["O", 0.443, 0.6413, 0.7001], ["Hf", 0.4251, 0.0725, 0.889], ["O", 0.7631, 0.3189, 0.0798], ["Hf", 0.7296, 0.0145, 0.3178], ["O", 0.0092, 0.5331, 0.5476], ["Al", 0.6836, 0.4767, 0.4604], ["Hf", 0.2768, 0.1878, 0.5074], ["O", 0.0912, 0.8959, 0.2632], ["O", 0.649, 0.4502, 0.6081], ["O", 0.4948, 0.2084, 0.5483], ["O", 0.7825, 0.2939, 0.7349], ["Hf", 0.3514, 0.1483, 0.2029], ["Hf", 0.1917, 0.483, 0.5743], ["O", 0.4873, 0.6169, 0.2756], ["O", 0.3164, 0.4738, 0.2586], ["O", 0.5318, 0.9265, 0.9559], ["O", 0.6555, 0.0509, 0.1547], ["Al", 0.346, 0.6098, 0.8294], ["O", 0.841, 0.9056, 0.1845], ["O", 0.1861, 0.0753, 0.1181], ["O", 0.1852, 0.5884, 0.7255], ["O", 0.4697, 0.6161, 0.9566], ["O", 0.3193, 0.5991, 0.4913], ["O", 0.0033, 0.9711, 0.9868], ["O", 0.1325, 0.635, 0.3018], ["O", 0.3644, 0.985, 0.2744], ["O", 0.3367, 0.7782, 0.3314], ["Al", 0.9166, 0.3422, 0.12], ["O", 0.9086, 0.2103, 0.5368], ["O", 0.2967, 0.7502, 0.8825], ["Al", 0.552, 0.2381, 0.3838], ["Hf", 0.8325, 0.6769, 0.8109], ["Al", 0.0132, 0.7489, 0.2587], ["O", 0.5763, 0.1951, 0.8664], ["O", 0.9111, 0.5058, 0.7758], ["O", 0.1432, 0.4202, 0.4111], ["O", 0.7136, 0.6291, 0.4231], ["O", 0.339, 0.2346, 0.8389], ["O", 0.0396, 0.7414, 0.0973], ["Al", 0.8328, 0.0781, 0.6053], ["Hf", 0.9852, 0.5233, 0.3689], ["Al", 0.101, 0.7292, 0.7151], ["Hf", 0.4319, 0.7828, 0.0077], ["O", 0.484, 0.8348, 0.5194], ["O", 0.2568, 0.9893, 0.8885], ["O", 0.2809, 0.4712, 0.8885], ["O", 0.4331, 0.9842, 0.7315], ["O", 0.9441, 0.3606, 0.2741], ["O", 0.9906, 0.2054, 0.096], ["O", 0.71, 0.6836, 0.6581], ["O", 0.2349, 0.7952, 0.6248], ["O", 0.4942, 0.3642, 0.0295], ["Al", 0.1944, 0.2576, 0.7578], ["Al", 0.2507, 0.877, 0.2388], ["Al", 0.8861, 0.9973, 0.8694], ["Hf", 0.2394, 0.9634, 0.7044], ["O", 0.6189, 0.8432, 0.3035], ["O", 0.6723, 0.0968, 0.6474], ["O", 0.9029, 0.1048, 0.3024], ["O", 0.8334, 0.4104, 0.456], ["O", 0.0946, 0.8706, 0.7834], ["O", 0.8892, 0.6147, 0.2242], ["Al", 0.9438, 0.6135, 0.0726], ["Al", 0.8734, 0.2481, 0.3823], ["O", 0.3779, 0.2588, 0.3583], ["O", 0.5504, 0.0344, 0.397], ["Al", 0.2222, 0.3399, 0.2998], ["Hf", 0.8998, 0.3822, 0.6343], ["Hf", 0.7144, 0.9169, 0.0397], ["Hf", 0.8202, 0.7638, 0.5284], ["O", 0.2395, 0.2943, 0.1474], ["O", 0.9443, 0.7405, 0.6595], ["O", 0.507, 0.4168, 0.7753], ["O", 0.8102, 0.6379, 0.9925]]}, "run_times": ["r²SCAN and HSE06 on the channel in our DFT code, 2 runs (3 to 12 atoms): 24 to 45 s each on 16 vCPUs (AMD EPYC, Intel Xeon).", "melt, quench and vibrations of the glass with PET-MAD, 6 runs (110 atoms): 1,183 to 3,055 s each on 4 vCPUs (AMD EPYC, Intel Xeon).", "r²SCAN relaxation of the glass in our DFT code, 6 runs (110 atoms): 103 to 421 s each on 16 vCPUs (AMD EPYC, Intel Xeon).", "levels of the glass in our DFT code, once with HSE06 and twice with dielectric-dependent PBE0, 6 runs (110 atoms): 289 to 497 s each on 16 vCPUs (AMD EPYC).", "melt and quench of the film with PET-MAD, 16 runs (144 atoms): 2,312 to 3,103 s each on 4 vCPUs (AMD EPYC).", "relaxation of the sheet on the film with PET-MAD and D3, 16 runs (180 atoms): 333 to 708 s each on 4 vCPUs (AMD EPYC, Intel Xeon).", "r²SCAN+rVV10 relaxation of the stack in our DFT code, 16 runs (180 atoms): 97 to 566 s each on 16 vCPUs (AMD EPYC, Intel Xeon)."]}